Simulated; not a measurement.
{"formula": "La2PdSb2", "space_group": "P6_3mc", "property": "electron–phonon coupling and superconductivity", "method": {"name": "An attempt at harmonic phonons and their coupling to the electrons by linear response in r²SCAN, without spin–orbit coupling, and then at the isotropic Eliashberg equations, with an assumed μ* of 0.13, the conventional value (arXiv:cond-mat/9604124), which we take at the phonons' root mean square energy", "program": "dft"}, "notes": ["The second relaxation and the linear response have no dispersion forces."], "caution": "Some of these results are doubtful; see the notes after them.", "structure": {"cell": {"a": 4.62, "c": 15.713}, "sites": [["La", "2b", "1/3", "2/3", 0], ["La", "2b", "1/3", "2/3", 0.2598], ["Pd", "2a", 0, 0, 0.1252], ["Sb", "2a", 0, 0, 0.3805], ["Sb", "2b", "1/3", "2/3", 0.632]], "relaxed_in": "r²SCAN+rVV10", "starting_structure": "a calculated one, made by putting other elements into a structure from the Materials Project or the Crystallography Open Database and relaxing it with the learned potential PET-OMat"}, "values": {"electron_phonon_coupling_lambda": null, "superconducting_temperature_K": null}, "ground_state": {"method": "r²SCAN+rVV10", "program": "dft", "energy_above_hull_meV_per_atom": 1, "magnetic_order": "none"}, "notes_on_the_results": {"notes": ["No value is given. It is a semimetal or a poor metal, with a plasma energy of 0.8 eV in r²SCAN, whose few carriers depend too much on the functional and the mesh.", "The run's numbers follow all the same. They may be far off.", "The DFT code relaxed the crystal again in r²SCAN, where its volume is 1.5% larger and its space group becomes P6_3/mmc. Linear response gave its harmonic phonons and their coupling to the electrons, on a mesh that stands for a supercell 14 Å wide. The electrons' smearing of 0.4 eV, with which the phonons were calculated, can hide a weak charge-density wave. For the sums over the Fermi surface, the phonons and their coupling were interpolated onto a much denser mesh.", "Coupling: λ = 0.29, with 0.14 states per eV per atom at r²SCAN's Fermi level. The phonons that couple have a logarithmic mean of 3.2 meV and a root mean square of 6.9 meV, so λ⟨ω²⟩ = 14 meV². That product goes inversely as the mass of the atoms that move, so it weighs light atoms most, and compares the strength of scattering only between crystals of like masses. The highest phonon is 24.0 meV.", "Phonons under 2.1 meV give half of λ. Phonons this soft may be real, or too soft. In our test, r²SCAN gave Cd such phonons, and over twice its measured λ. By wavevector, the 1% of the zone that couples most strongly gives half. The three lowest of the 30 branches give 60%. By the atoms that move, La gives 0.05, Pd gives 0.19 and Sb gives 0.06.", "Transition: the isotropic Eliashberg equations give none down to 0.1 K with an assumed repulsion of μ* = 0.13, or even 0.10.", "The coupling makes the electrons 1 + λ = 1.29 times as heavy, and with that their heat capacity over the temperature is γ = 2.08 mJ/(mol K²) per formula unit. The bands alone give a plasma energy of E = 0.8 eV and a Fermi speed of v = 0.22 × 10⁶ m/s, in the mean over directions. With no isotropic transition, no gap, penetration depth or coherence length is given.", "With an eighth of the points on the mesh for the Fermi surface, λ comes out 3% lower. The density of states on the mesh for the Fermi surface is 11% above the converged one, so λ is probably about as much too high. The figure that is given for the states at the Fermi level is the converged one, and not the mesh's. The phonons' own mesh wasn't refined. The phonons were calculated directly at none of the wavevectors that would double the primitive cell, so an instability there could be missed.", "The remaining notes are on the crystal's structure and ground state.", "The ground state's bands, in r²SCAN+rVV10, touch or overlap only slightly, and that functional can close a real gap."], "on_the_method": {"known_error": "In our tests on 39 superconductors it gave 0.3 to 5.5 times the measured transition temperature, and typically 1.3 times, on 20 its λ was typically 1.5 times the value inferred from experiment, and a few metals that hardly superconduct, or don't, got transitions of up to 12 K. Those runs had passed the checks that this one failed."}}, "run_times": {"this_property": ["r²SCAN single point (10 atoms, 50 k-points): 22 s on 4 vCPUs (Intel Xeon).", "r²SCAN relaxation, 2 runs (10 atoms): 22 s (192 k-points, 7 steps) and 27 s (484 k-points, 4 steps) on 16 vCPUs (Intel Xeon).", "r²SCAN DFPT electron–phonon coupling with its ground state, Boltzmann resistivity and Eliashberg equations (10 atoms, 72 k-points, 9-point q-mesh, 1,944-point fine k- and q-mesh): 36 min on 60 vCPUs (Intel Xeon).", "Together these used 36 vCPU-hours."]}}